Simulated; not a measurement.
{"material": "amorphous Si₉₃O₇ at 2.329 g/cm³", "family": "covalent amorphous films", "design": {"base": "Si", "second": "O", "second_percent": 7, "third": null, "third_percent": 0, "fourth": null, "fourth_percent": 0, "packing": 99}, "nominal_atomic_percent": {"O": 7.0, "Si": 93.0}, "method": "One cell of this glass, which learned potentials quenched from the melt and DFT then relaxed. One cell's values scatter about the glass's. Springs hindered gas molecules from forming while it was hot, and where there is Si they also hinder any O from bonding to C or H. The density is an input. So fast a quench leaves far more dangling bonds than a real film has, and the composition may really crystallise or unmix. VASP then calculated the cells in r²SCAN+rVV10 at one k-point, without spin. A cell counts as relaxed if no force is over 0.15 eV/Å. A learned potential proposes how the ions follow a strain or a field, and directions in which it slides are pinned. That can leave one cell's modulus a fifth too high. The moduli are Voigt's averages, an upper bound. Neighbours are counted within 0.4 Å of the sum of their covalent radii but not across four-membered rings, and their means are over the atoms other than hydrogen. The mean bond length averages each kind of bond's median, and leaves out bonds to hydrogen. The formation energy is from the elements' crystals and molecules, whose runs had their own cutoff and k-meshes, with no correction. The electrons' responses are plain r²SCAN's. The spectrum is of independent electrons on a finer mesh, with the empty bands raised by HSE06's shift. The index is at 633 nm, from ε∞ in a finite field, with that spectrum's dispersion. A defect's absorption can pull a cell's index below √ε∞.", "check_against_measurements": {"summary": "Against measurements on deposited films, at their measured densities, this method's mean error, and its root-mean-square error in a change, were: Young's modulus 15% high and 31% (9 cases, and 4 with no value); index 31% high and 76% (10 cases, and 7 with no value); dielectric constant κ 4% low and 23% (13 cases, and 1 with no value). Over amorphous materials of all sorts, they were 1% high and 2% for 50 bond lengths, and 1% high and 13% for 53 coordination numbers. The index did no better than predicting no change. No formation energy or thermal conductivity was compared.", "properties": {"Young's modulus": {"bar": "missed, with an error in a change of 31%, against a bar of 22% and 143% for predicting no change", "least_change_taken_as_resolved": "37%"}, "dielectric constant κ": {"bar": "missed, with an error in a change of 23%, against a bar of 15% and 40% for predicting no change", "least_change_taken_as_resolved": "27%"}, "mean bond length": {"bar": "missed, with an error in a change of 2.7% among films, against a bar of 2% and 22% for predicting no change", "least_change_taken_as_resolved": "4%"}, "mean coordination number": {"bar": "missed, with an error in a change of 13% (15% among films), against a bar of 10% and 69% for predicting no change", "least_change_taken_as_resolved": "17%"}}, "failed": {"refractive index": "an error in a change of 76%, against a bar of 3.5% and 18% for predicting no change"}}, "atoms_in_the_cell": {"O": 7, "Si": 93}, "density_g_per_cm3": 2.329, "youngs_modulus_gpa": 109.947, "mean_coordination": 3.8, "mean_bond_length_angstrom": 2.297, "formation_energy_ev_per_atom": -0.028, "pressure_gpa": 0.403, "bulk_modulus_gpa": 72.634, "shear_modulus_gpa": 44.059, "hse06_gap_between_levels_at_gamma_ev": 0.47, "failures": ["It gave no response to a field. Its ε∞ was very uneven or far too large, as a level in the gap can make it, and is left out."], "structure_from_the_learned_potential": {"cubic_cell_side_angstrom": 12.476, "positions_angstrom": {"O": [[8.913, 1.559, 3.792], [8.0, 0.842, 11.66], [10.655, 1.131, 1.73], [11.433, 1.83, 4.163], [7.88, 1.854, 1.51], [7.099, 3.495, 3.369], [10.203, 3.557, 2.636]], "Si": [[1.016, 6.807, 1.36], [1.632, 4.525, 11.442], [7.733, 0.597, 10.048], [1.55, 1.507, 1.516], [4.62, 3.132, 0.27], [5.105, 9.095, 2.656], [2.47, 3.654, 1.018], [6.477, 6.38, 6.032], [0.832, 6.128, 5.967], [0.384, 2.412, 4.747], [6.53, 10.884, 10.162], [10.894, 10.946, 10.381], [7.341, 8.314, 2.592], [8.853, 4.912, 8.851], [3.559, 7.653, 3.696], [11.667, 1.656, 11.035], [12.391, 2.724, 6.998], [11.947, 0.699, 0.782], [10.922, 8.49, 3.89], [11.037, 4.971, 2.75], [0.622, 10.29, 11.463], [2.721, 6.849, 7.161], [10.09, 0.606, 9.565], [2.203, 6.729, 11.869], [5.488, 0.801, 3.346], [8.755, 10.053, 3.456], [0.123, 8.324, 5.507], [8.183, 10.932, 1.251], [11.824, 4.12, 11.357], [5.658, 6.655, 9.852], [4.406, 2.524, 10.51], [11.049, 5.283, 9.486], [11.115, 7.455, 10.272], [9.735, 6.367, 4.025], [0.221, 8.808, 2.316], [0.597, 4.708, 4.049], [6.503, 2.618, 9.506], [8.425, 6.608, 7.298], [3.048, 0.643, 10.611], [6.826, 9.712, 12.226], [11.821, 4.97, 7.292], [12.393, 9.458, 7.527], [3.864, 2.011, 4.53], [10.543, 11.948, 6.039], [0.877, 8.13, 10.594], [0.121, 11.771, 7.459], [8.856, 3.301, 7.068], [4.641, 9.097, 0.376], [7.923, 5.219, 0.119], [4.126, 5.515, 8.386], [9.843, 5.245, 6.066], [1.767, 9.153, 4.021], [2.889, 3.952, 9.556], [1.942, 0.997, 3.737], [3.053, 0.123, 0.407], [4.536, 6.899, 11.997], [2.975, 10.502, 11.92], [4.984, 11.1, 3.977], [2.303, 11.781, 6.623], [11.445, 5.816, 0.653], [2.635, 11.288, 4.397], [1.811, 8.548, 8.501], [12.098, 10.794, 1.109], [6.59, 2.729, 7.143], [10.535, 9.187, 8.874], [10.384, 1.472, 7.333], [0.917, 0.736, 9.524], [4.148, 4.318, 4.332], [7.489, 1.958, 3.096], [10.969, 10.955, 3.758], [5.17, 9.49, 7.111], [5.694, 5.124, 0.743], [2.467, 5.392, 2.832], [3.516, 1.285, 6.783], [10.163, 7.776, 12.393], [6.228, 11.235, 6.006], [6.556, 8.846, 8.873], [5.093, 0.987, 1.063], [4.491, 7.673, 5.846], [6.077, 4.76, 3.044], [8.589, 8.885, 7.661], [7.367, 0.57, 0.637], [1.91, 2.388, 8.149], [7.167, 4.837, 10.405], [7.872, 7.582, 0.319], [7.415, 6.451, 3.905], [5.183, 4.516, 6.499], [10.127, 10.192, 0.075], [3.286, 10.303, 8.135], [10.3, 2.007, 3.048], [4.197, 11.221, 10.032], [8.514, 10.543, 5.881], [5.696, 0.609, 7.365]]}}, "structure_relaxed_by_dft": {"cubic_cell_side_angstrom": 12.476, "positions_angstrom": {"O": [[8.963, 1.507, 3.809], [7.954, 0.978, 11.619], [10.642, 1.166, 1.695], [11.529, 1.74, 4.107], [7.896, 1.86, 1.526], [7.143, 3.433, 3.454], [10.24, 3.555, 2.738]], "Si": [[0.966, 6.804, 1.299], [1.62, 4.497, 11.468], [7.754, 0.595, 10.034], [1.568, 1.518, 1.573], [4.64, 3.11, 0.248], [5.137, 9.028, 2.611], [2.508, 3.653, 1.034], [6.493, 6.453, 6.045], [0.871, 6.112, 6.008], [0.414, 2.433, 4.751], [6.497, 10.88, 10.165], [10.911, 10.959, 10.431], [7.375, 8.26, 2.541], [8.829, 4.937, 8.839], [3.577, 7.631, 3.692], [11.664, 1.667, 11.028], [12.323, 2.777, 6.968], [11.955, 0.705, 0.794], [11.0, 8.464, 3.972], [11.059, 4.98, 2.773], [0.62, 10.277, 11.557], [2.731, 6.88, 7.199], [10.097, 0.606, 9.537], [2.235, 6.684, 11.858], [5.545, 0.707, 3.294], [8.617, 10.128, 3.363], [0.183, 8.304, 5.566], [8.124, 10.975, 1.177], [11.812, 4.109, 11.351], [5.672, 6.628, 9.885], [4.375, 2.514, 10.48], [11.021, 5.282, 9.498], [11.087, 7.441, 10.294], [9.757, 6.403, 4.009], [0.214, 8.746, 2.336], [0.646, 4.748, 4.052], [6.474, 2.592, 9.488], [8.438, 6.657, 7.318], [3.006, 0.656, 10.645], [6.807, 9.679, 12.198], [11.796, 5.022, 7.31], [12.386, 9.453, 7.571], [4.001, 1.946, 4.587], [10.55, 11.977, 5.979], [0.837, 8.113, 10.669], [0.095, 11.762, 7.437], [8.871, 3.377, 7.002], [4.63, 9.029, 0.36], [7.951, 5.158, 0.105], [4.106, 5.56, 8.443], [9.847, 5.332, 6.055], [1.773, 9.117, 4.018], [2.867, 3.982, 9.571], [2.007, 0.994, 3.805], [3.054, 0.113, 0.431], [4.57, 6.824, 12.033], [2.979, 10.465, 11.971], [4.996, 11.022, 3.916], [2.263, 11.718, 6.613], [11.398, 5.783, 0.641], [2.657, 11.246, 4.388], [1.796, 8.552, 8.569], [12.055, 10.818, 1.228], [6.603, 2.852, 7.15], [10.527, 9.193, 8.91], [10.338, 1.506, 7.292], [0.916, 0.754, 9.515], [4.23, 4.268, 4.398], [7.53, 1.906, 3.121], [10.869, 10.849, 3.688], [5.139, 9.517, 7.139], [5.735, 5.068, 0.783], [2.59, 5.367, 2.904], [3.326, 1.264, 6.892], [10.155, 7.775, 12.415], [6.215, 11.202, 5.938], [6.55, 8.845, 8.882], [5.101, 0.977, 1.032], [4.484, 7.695, 5.854], [6.14, 4.703, 3.084], [8.581, 8.938, 7.667], [7.382, 0.61, 0.6], [1.793, 2.489, 8.179], [7.172, 4.775, 10.395], [7.868, 7.545, 0.258], [7.425, 6.446, 3.911], [5.19, 4.614, 6.561], [10.14, 10.212, 0.113], [3.26, 10.312, 8.191], [10.338, 1.985, 3.06], [4.157, 11.224, 10.094], [8.518, 10.572, 5.85], [5.528, 0.918, 6.503]]}}, "run_times": ["melt and quenches on learned NEPs in LAMMPS, and an anneal on PET-MAD-S 1.6, 6 runs (100 atoms): 3,128 to 3,494 s each on 4 vCPUs (AMD EPYC).", "r²SCAN+rVV10 relaxation in VASP, 6 runs (100 atoms): 666 to 2,629 s each on 16 vCPUs (AMD EPYC, Intel Xeon).", "r²SCAN response to a field in VASP, with no result: 218 s on 16 vCPUs (AMD EPYC).", "r²SCAN+rVV10 elastic constants in VASP, 6 runs (100 atoms): 1,421 to 2,400 s each on 16 vCPUs (AMD EPYC).", "HSE06 levels in VASP, 4 runs (100 atoms): 169 to 378 s each on 16 vCPUs (AMD EPYC, Intel Xeon).", "r²SCAN optical spectrum in VASP, 4 runs (100 atoms): 782 to 1,164 s each on 16 vCPUs (AMD EPYC, Intel Xeon).", "r²SCAN response to a field in VASP, 3 runs (100 atoms): 2,292 to 3,058 s each on 16 vCPUs (AMD EPYC).", "r²SCAN+rVV10 force constants in VASP, 3 runs (100 atoms): 1,026 to 1,409 s each on 16 vCPUs (AMD EPYC)."]}